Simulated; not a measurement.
{"material": "Fm-3m Rh(110) on P4/mmm TaRu(101)", "family": "joints between two conductors", "design": {"substrate": "TaRu", "film": "Rh", "fit": 1}, "method": "One abrupt interface between two stoichiometric slabs in vacuum, at 0 K, with the film strained to the substrate. Indices are on the axes of each space group's standard setting. Each crystal was relaxed beforehand in r²SCAN+rVV10 in VASP. The learned potential PET-MAD ranked its faces and endings, and with D3 chose the arrangement, and but for magnetic metals and some other magnets set the film's thinning and inner displacements and each slab's far face, which DFT holds as they are. r²SCAN+rVV10 in our DFT code (PAW, 480 eV, dipole correction) relaxed up to 6 Å on each side of the interface, and the same atoms of each slab alone, for up to three pairs of endings. The values are those of the pair with the highest work of separation less the cost of its two cuts, which is the potential's less what the bare slabs gain in DFT.", "check_against_measurements": {"summary": "The works were compared with published values for 30 pairs. The 6 pairs of solid elements, whose values rest on estimated surface energies, were 0.27 J/m² off (root mean square), but the 24 of a metal on a carbide, nitride or boride, mostly measured as liquid drops and then raised by 28% (the median by which the solid metals' calculated surface energies exceed their liquids' measured surface tensions), were 1.3 J/m² too high on average, and their differences hardly beat predicting none (1.15 against 1.26 J/m²). The work functions of 41 faces, nearly all of elements, were 0.31 eV off, and 0.11 eV too low on average. Works between other compounds, and the distance, are unchecked. About a fifth of the library was added after this comparison: most of its magnets, ordered alloys and semimetals, every crystal of over 24 atoms, and those with Pr, Nd or a noble gas.", "properties": {"work of separation": {"bar": "missed, with an error in a change of 1.18 J/m², against a bar of 0.45 and 1.44 for predicting no change", "least_change_taken_as_resolved": "1.45 J/m²"}, "contact potential": {"bar": "missed, with an error in a change of 0.41 eV, against a bar of 0.30 and 0.82 for predicting no change", "least_change_taken_as_resolved": "0.45 eV"}}}, "warnings": ["Nothing tests how far the two crystals would react in time, or whether this interface could be grown. Other faces, endings or oxygen contents can give very different values."], "substrate": {"formula": "TaRu", "space_group": "P4/mmm", "lattice_lengths_A": [3.042, 3.042, 3.378], "face": "(101)", "cells_in_the_ending": 1, "outer_planes_before_relaxing": "TaRu, TaRu at 2.3 Å", "on_the_relaxed_bare_face": "each element's outermost atom lies at a depth of 0.0 Å for Ta and 0.2 Å for Ru", "bare_work_function_eV": 4.67}, "film": {"formula": "Rh", "space_group": "Fm-3m", "lattice_lengths_A": [3.795, 3.795, 3.795], "face": "(110)", "cells_in_the_ending": 1, "outer_planes_before_relaxing": "Rh, Rh at 1.3 Å, Rh at 2.7 Å", "note": "The lattice lengths are the unstrained crystal's, and the bare levels the strained film's.", "bare_work_function_eV": 4.51}, "fit": "4 cells of Rh(110) on 3 of TaRu(101), with [1-10] along [1-1-1], in 41.5 Å² and 72 atoms; the film is strained by +3.8% and −1.8% in the plane and −0.1% along its normal", "values": {"work_of_separation_J_per_m2": 5.29, "shortest_distance_across_A": 2.41, "contact_potential_eV": -0.15}, "standard_errors": {}, "definitions": {"work_of_separation_J_per_m2": "The energy to part the interface into two relaxed slabs, with the film still strained.", "shortest_distance_across_A": "The shortest distance between an atom of the substrate and one of the film.", "contact_potential_eV": "The film's work function less the substrate's, on the bare faces that join."}, "search": ["the learned potential PET-MAD, with D3's dispersion, relaxed 32 placings, and has a work of separation of 5.70 J/m² for this one", "TaRu ends, before relaxing and in one cell of its face, in TaRu, TaRu at 2.3 Å"], "other_endings": [], "bonding": "shortest distance across 2.41 Å (Rh–Ta, the film's atom first); contacts within 1.17 times their covalent radii and 0.7 Å of both atoms' shortest: Rh–Ta 19.3 per nm² at 2.41–3.19 Å, Rh–Ru 14.5 per nm² at 2.61–2.90 Å", "structure": {"cell_A": [[3.042, 4.546, 0.0], [-6.084, 4.546, 0.0], [0.0, 0.0, 38.4]], "symbols": "Ta Ru Ta Ru Ta Ru Ta Ru Ta Ru Ta Ru Ta Ru Ta Ru Ta Ru Ta Ru Ta Ru Ta Ru Ta Ru Ta Ru Ta Ru Ta Ru Ta Ru Ta Ru Rh Rh Rh Rh Rh Rh Rh Rh Rh Rh Rh Rh Rh Rh Rh Rh Rh Rh Rh Rh Rh Rh Rh Rh Rh Rh Rh Rh Rh Rh Rh Rh Rh Rh Rh Rh", "substrate_atoms": 36, "positions_from_the_learned_potential_A": [[-3.04, 7.58, 7.28], [-1.52, 5.32, 7.49], [-3.04, 5.31, 9.53], [-1.52, 7.59, 9.54], [-3.04, 7.53, 11.81], [-1.52, 5.26, 11.81], [-3.04, 5.24, 14.05], [-1.52, 7.52, 14.05], [-3.02, 7.49, 16.32], [-1.53, 5.24, 16.33], [-3.04, 5.25, 19.04], [-1.52, 7.53, 18.38], [0.0, 3.04, 7.28], [-4.56, 5.32, 7.49], [0.0, 0.76, 9.53], [1.52, 3.04, 9.54], [0.0, 2.99, 11.81], [-4.56, 5.26, 11.81], [0.02, 0.7, 14.05], [1.53, 2.97, 14.05], [0.0, 2.97, 16.3], [-4.55, 5.25, 16.32], [0.02, 0.81, 18.62], [1.57, 3.09, 18.32], [-3.04, 3.04, 7.28], [1.52, 5.32, 7.49], [0.0, 5.31, 9.53], [-1.52, 3.04, 9.54], [-3.04, 2.99, 11.81], [1.52, 5.26, 11.81], [-0.02, 5.24, 14.05], [-1.53, 2.97, 14.05], [-3.06, 2.99, 16.33], [1.52, 5.24, 16.22], [-0.01, 5.14, 18.63], [-1.57, 2.86, 18.33], [-4.56, 6.39, 31.12], [-2.28, 6.39, 29.93], [-3.04, 8.67, 28.58], [-2.28, 6.39, 27.21], [-4.56, 6.4, 25.92], [-2.28, 6.39, 24.58], [-4.56, 6.41, 23.22], [-2.26, 6.35, 21.88], [-4.65, 6.36, 20.61], [-1.52, 4.12, 31.12], [0.76, 4.12, 29.93], [0.0, 6.4, 28.58], [0.76, 4.12, 27.21], [-1.52, 4.12, 25.92], [0.76, 4.12, 24.58], [-1.52, 4.1, 23.22], [0.78, 4.15, 21.92], [-1.44, 4.14, 20.61], [-3.04, 8.66, 31.12], [-3.8, 4.12, 29.93], [-4.56, 6.4, 28.58], [-3.8, 4.12, 27.21], [-3.04, 8.67, 25.92], [-3.8, 4.13, 24.58], [-3.02, 8.65, 23.23], [-3.82, 4.16, 21.88], [-3.09, 8.52, 20.6], [0.0, 6.39, 31.12], [-0.76, 1.84, 29.93], [-1.52, 4.12, 28.58], [-0.76, 1.85, 27.21], [0.0, 6.4, 25.92], [-0.76, 1.85, 24.58], [-0.02, 6.4, 23.23], [-0.78, 1.81, 21.92], [0.05, 6.53, 20.59]], "relaxed_positions_A": [[-3.04, 7.58, 7.28], [-1.52, 5.32, 7.49], [-3.04, 5.31, 9.53], [-1.52, 7.59, 9.54], [-3.04, 7.53, 11.81], [-1.52, 5.26, 11.81], [-3.04, 5.22, 14.05], [-1.52, 7.49, 14.09], [-3.02, 7.49, 16.34], [-1.53, 5.2, 16.31], [-3.04, 5.23, 19.0], [-1.52, 7.5, 18.38], [0.0, 3.04, 7.28], [-4.56, 5.32, 7.49], [0.0, 0.76, 9.53], [1.52, 3.04, 9.54], [0.0, 2.99, 11.81], [-4.56, 5.26, 11.81], [0.02, 0.68, 14.04], [1.53, 2.95, 14.09], [0.0, 2.95, 16.31], [-4.55, 5.24, 16.31], [0.03, 0.8, 18.64], [1.57, 3.08, 18.32], [-3.04, 3.04, 7.28], [1.52, 5.32, 7.49], [0.0, 5.31, 9.53], [-1.52, 3.04, 9.54], [-3.04, 2.99, 11.81], [1.52, 5.26, 11.81], [-0.01, 5.23, 14.05], [-1.53, 2.94, 14.09], [-3.06, 2.96, 16.35], [1.52, 5.22, 16.23], [-0.03, 5.11, 18.64], [-1.57, 2.83, 18.33], [-4.56, 6.37, 31.12], [-2.28, 6.37, 29.93], [-3.04, 8.65, 28.58], [-2.28, 6.37, 27.21], [-4.56, 6.38, 25.92], [-2.28, 6.37, 24.58], [-4.56, 6.39, 23.22], [-2.26, 6.33, 21.89], [-4.63, 6.34, 20.6], [-1.52, 4.1, 31.12], [0.76, 4.1, 29.93], [0.0, 6.38, 28.58], [0.76, 4.1, 27.21], [-1.52, 4.1, 25.92], [0.76, 4.1, 24.57], [-1.52, 4.09, 23.22], [0.77, 4.14, 21.9], [-1.45, 4.12, 20.6], [-3.04, 8.64, 31.12], [-3.8, 4.1, 29.93], [-4.56, 6.38, 28.58], [-3.8, 4.1, 27.21], [-3.04, 8.65, 25.92], [-3.81, 4.11, 24.58], [-3.03, 8.65, 23.23], [-3.83, 4.14, 21.89], [-3.1, 8.5, 20.6], [0.0, 6.37, 31.12], [-0.76, 1.82, 29.93], [-1.52, 4.1, 28.58], [-0.76, 1.83, 27.21], [-0.0, 6.38, 25.92], [-0.76, 1.83, 24.57], [-0.01, 6.38, 23.23], [-0.77, 1.79, 21.9], [0.06, 6.51, 20.6]], "largest_force_eV_per_A": 0.042}, "run_times": ["structure search with the learned potential PET-MAD and D3 (72 atoms): 83 s on 16 vCPUs (Intel Xeon).", "r²SCAN+rVV10 relaxation of a slab in our DFT code, 3 runs (36 to 72 atoms): 36 to 146 s each on 16 vCPUs (AMD EPYC).", "r²SCAN+rVV10 single point of a slab in our DFT code, 3 runs (36 to 72 atoms): 33 to 120 s each on 16 vCPUs (AMD EPYC, Intel Xeon)."]}